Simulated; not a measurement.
{"formula": "Er2Sn2O7", "space_group": "Fd-3m", "property": "electronic permittivity and Born charges", "method": {"name": "HSE06 perturbation theory, with the ions held, on the structure from r²SCAN", "program": "our DFT code", "known_error": "In our tests of HSE06 on 19 crystals without moments, the electronic permittivity was typically 2% from the measured one, and at worst 35% too low, but no tested crystal had 4f in the core."}, "notes": ["The indices and the reflectance, at normal incidence, hold well below the gap and above the vibrations, and the polarisability is by Clausius and Mossotti's relation.", "Tensors have x along a and y in the plane of a and b, and a Born tensor is that of the atom at its site's listed position, with a row for each direction of the field. An element's sites are numbered in the structure's order.", "The structure's stability wasn't tested in HSE06.", "The values leave out spin–orbit coupling.", "The remaining notes are on the crystal's structure and ground state.", "Er is calculated as trivalent, with its 4f electrons held in the core, so their moment and levels are left out. Its PAW file is pslibrary's, regenerated with an added f projector that was set by agreement with VASP.", "The gap in r²SCAN is usually too narrow, but the 4f levels that are left out, above all Pr's and Tb's, can really lie inside a wide gap, and make the real one narrower still.", "The ground state's values with spin–orbit coupling are our DFT code's without it, plus the changes that VASP finds in r²SCAN, since our DFT code can't add it with our PAW files that hold 4f electrons in the core."], "structure": {"origin_choice": 2, "cell": {"a": 10.328}, "sites": [["Er", "16c", 0, 0, 0], ["Sn", "16d", 0.5, 0.5, 0.5], ["O", "8a", 0.125, 0.125, 0.125], ["O", "48f", 0.4105, 0.125, 0.125]], "relaxed_in": "r²SCAN", "starting_structure": "a calculated one from the Materials Project"}, "values": {"electronic_permittivity": 3.83, "refractive_index": 1.96, "principal_refractive_indices": [1.958, 1.958, 1.958], "birefringence": 0.0, "reflectance_below_the_gap": 0.105, "electronic_polarisability_Å3_per_formula_unit": 16.0, "electronic_permittivity_tensor": [[3.83, 0, 0], [0, 3.83, 0], [0, 0, 3.83]], "born_charges_e": [{"site": "Er", "mean": 3.88, "tensor": [[3.88, 0.03, 0.03], [0.03, 3.88, 0.03], [0.03, 0.03, 3.88]]}, {"site": "Sn", "mean": 4.13, "tensor": [[4.13, -0.21, -0.21], [-0.21, 4.13, -0.21], [-0.21, -0.21, 4.13]]}, {"site": "O1", "mean": -2.58}, {"site": "O2", "mean": -2.24, "tensor": [[-2.15, 0, 0], [0, -2.29, -0.32], [0, -0.32, -2.29]]}]}, "ground_state": {"method": "r²SCAN", "program": "our DFT code", "energy_above_hull_meV_per_atom": 0, "magnetic_order_without_4f_moments": "none"}, "run_times": {"this_property": ["Our DFT code, HSE06 single point (22 atoms, 2×2×2 k-mesh): 24 s on 16 vCPUs (AMD EPYC).", "Our DFT code, HSE06 DFPT permittivity and Born charges with their ground state (22 atoms, 2×2×2 k-mesh, 4×4×4 k-mesh for the field's response in a reduced basis, 2×2×2 k-mesh for the exact exchange in that response): 13 min on 16 vCPUs (AMD EPYC).", "Together these used 3.5 vCPU-hours."]}}